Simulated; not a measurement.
{"formula": "ZnAs2", "space_group": "P4_32_12", "property": "point defect", "of": {"defect": "As vacancy", "site": ["As", "8b", 0.004, 0.9796, 0.8736]}, "method": {"name": "r²SCAN supercell at one k-point, searched from several starting structures in PBEsol, corrected for its size, and set against HSE06's band edges", "program": "VASP 6.6.1, with our DFT code for the band edges and the permittivity, and pydefect 0.10.1 for the correction"}, "notes": ["The remaining notes are on the crystal's structure and ground state.", "The gap in r²SCAN is typically 20 to 30% too narrow, by our tests."], "caution": "Some of these results are doubtful; see the notes after them.", "structure": {"cell": {"a": 5.378, "c": 19.338}, "sites": [["Zn", "8b", 0.14, 0.3498, 0.1983], ["As", "8b", 0.004, 0.9796, 0.8736], ["As", "8b", 0.1728, 0.6886, 0.4455]], "relaxed_in": "r²SCAN", "starting_structure": "a guess, made by putting other elements into another crystal's structure, and relaxing or resizing it with learned potentials"}, "values": {"host_band_gap_eV": 1.73, "stable_charges": [1, 0, -1], "transition_levels": [{"charges": "+1/0", "above_valence_band_eV": 0.48, "below_conduction_band_eV": 1.25}, {"charges": "0/-1", "above_valence_band_eV": 0.96, "below_conduction_band_eV": 0.77}], "formation_energy_with_fermi_level_at_valence_band_top_eV": {"+1": 1.62, "0": 2.1, "-1": 3.06}, "formation_energy_with_fermi_level_in_mid_gap_eV": 2.1, "growth_for_these_energies": {"favours_the_defect": "most", "chemical_potentials_from_elements_at_0_K_eV": {"As": -0.22}, "in_equilibrium_with": ["solid Zn₃As₂ from the Materials Project"]}, "opposite_growth": {"chemical_potentials_from_elements_at_0_K_eV": {"As": 0.0}, "in_equilibrium_with": ["elemental As"], "adds_to_formation_energy_eV": 0.22}, "unpaired_electrons": {"+1": 0, "0": 1, "-1": 0}, "capture_of_a_carrier": {"charge_before": -1, "captures": "hole", "zero_phonon_line_eV": 0.96, "relaxation_energy_eV": 0.3, "mean_phonon_energy_meV": 12, "huang_rhys_factor": 26.2, "classical_barrier_to_nonradiative_capture_eV": 0.35, "emission_peak_if_radiative_eV": 0.66, "emission_width_at_300_K_eV": 0.3}}, "ground_state": {"method": "r²SCAN", "program": "our DFT code", "energy_above_hull_meV_per_atom": 0, "magnetic_order": "none"}, "notes_on_the_results": {"notes": ["Charges from +3 to −1 were calculated, in a supercell of 96 atoms whose images lie 10.8 Å apart. There, at one mean-value k-point, away from Γ, VASP relaxed 15 defect structures with PBEsol, and then, with r²SCAN, the best at each charge that the defect held. A relaxation stops, often at its first step in the second functional, once it is predicted to gain under 4 meV more in the first or 8 meV in the second, and that gain is counted. One that runs out of steps may have up to 50 meV left. The size correction (after Kumagai and Oba) uses a static permittivity of 11.2 to 12.0 by axis. Of two sites it is on the one that is lowest at a charge of +1, by 0.27 eV in PBEsol. Its other charges were started only there, and on another site its levels may differ.", "Aligned by the mean electrostatic potential, HSE06's valence-band top lies 0.19 eV below r²SCAN's, and its conduction-band bottom 0.21 eV above r²SCAN's, whose gap is 1.33 eV with the supercell's settings. Unless it is said below, a deep level stays put while those edges move, so its depth changes by that edge's shift.", "At a charge of +1, its 2 nearest As (at first 2.40 to 2.45 Å away) move about 0.5 Å inwards, and its 2 nearest Zn (at first 2.47 Å away) move about 0.45 Å outwards, and two As have formed a bond of 2.84 Å. At a charge of 0, with one unpaired electron and 61% of the atoms' spin on two As, its 2 nearest As (at first 2.40 to 2.45 Å away) move by 0.2 to 0.4 Å inwards, and its 2 nearest Zn (at first 2.47 Å away) move about 0.35 Å outwards. At a charge of −1, its 2 nearest As (at first 2.40 to 2.45 Å away) move by 0.2 to 0.4 Å inwards, and its 2 nearest Zn (at first 2.47 Å away) move by up to 0.4 Å outwards and 0.5 Å inwards.", "At a charge of −1 the defect can capture a hole from the valence-band top, which frees 0.96 eV. The atoms then move, by 9.6 amu^½ Å in mass-weighted distance, and give 0.30 eV to phonons, so the emission peaks at 0.66 eV. By the forces that set off that motion, the phonons' mean energy is 12 meV, and so the Huang–Rhys factor is 26. That makes the band 0.14 eV wide at half its height in the cold, and 0.30 eV at 300 K. The two states' parabolas cross 0.35 eV up, which is the classical barrier to capture without light. Any error in HSE06's gap passes into these energies. Stiff modes rule the phonons' mean energy, so the Huang–Rhys factor is a lower bound. In our tests in GaN, this method's emission peaks were 0.15 to 0.9 eV too low.", "Another form of this crystal is 4 meV per atom lower, so this one may be unstable to a distortion that this supercell can't hold."], "on_the_method": {"known_error": "This sort of defect wasn't checked systematically, but donors' levels deeper than 0.1 eV were 0.4 eV from measured ones on average, and anion vacancies' 0.6 eV; formation energies were 0.5 eV off for Schottky and Frenkel pairs, nearly all in halides, and a like calculation of neutral oxygen vacancies was 0.8 eV off."}}, "run_times": {"this_property": ["Our DFT code, r²SCAN single point (24 atoms, 18 k-points): 18 s on 4 vCPUs (AMD EPYC).", "Our DFT code, HSE06 single point with band energies (24 atoms, 36 k-points, bands at 2 k-points): 3.9 min on 32 vCPUs (AMD EPYC).", "Our DFT code, r²SCAN single point with band energies (24 atoms, 36 k-points, bands at 4 k-points): 36 s on 4 vCPUs (AMD EPYC).", "Our DFT code, r²SCAN DFPT Γ-point phonons, permittivity and Born charges with their ground state (24 atoms, 50 k-points, 144-point k-mesh for the density and further k-points of its own for the field's response): 5.0 min on 16 vCPUs (AMD EPYC).", "pydefect, finite-size charge corrections, 15 runs: 2 s each on 4 vCPUs (Intel Xeon), summing to 30 s.", "Its runs, timed or not, include those on the perfect crystal, and any on an element, but not those behind its hull of competing phases."]}}